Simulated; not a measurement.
{"material": "amorphous SiO₂/largely crystalline HfO₂ with an oxide layer of Ce", "family": "dipole layers between amorphous silica and largely crystalline hafnia", "design": {"dopant": "Ce", "codopant": null, "share": 50}, "added_cations_1e14_per_cm2": {"Ce": 7.26}, "method": "Learned potentials made this structure. NEP89 quenched the two films, and PET-MAD relaxed them, and then, with every mass set to 25 u, melted the middle of the stack at 5000 K, held it at 3200 K for 4.5 ps, cooled it to 1400 K in 9 ps and then to 100 K, and relaxed it. r²SCAN at 500 eV (PAW, Γ point, dipole correction) then relaxed it for up to 12 steps, towards 0.12 eV/Å. Atoms tagged 0 stayed where the potentials put them, and those tagged 2 moved as one body. The undoped stacks' and crystalline oxides' values were calculated beforehand in the DFT code, with the same PAW files. A threshold shift is the vacuum step of a blank, which is the same stack with a layer of HfO₂, less this stack's.", "check_against_measurements": "This method missed its check: for six elements, differences between mean shifts were 0.32 V off, where 0.25 was allowed and predicting no change gives 0.44. That supports a large change's direction, and not its size. The other quantities are unchecked. No measured shift was compared for Ce.", "limits": "There is no silicon channel, gate metal or fixed charge, and the layer was put at the interface by hand. The potentials have no explicit long-range electrostatics. PET-MAD's energies favour large dipoles more than r²SCAN's do, so it probably exaggerates differences between layers. The slab's free faces can set its gap. The melt's height is fixed by an assumed volume for each oxide, which the added thickness mostly repeats.", "note": "This is one small glass. Its step scatters from glass to glass by 0.6 to 1.2 V, depending on the layer, so only the mean of many is a prediction. A state's shares are as the DFT code divides it among the atoms, and another division would give other shares.", "zero_of_the_shifts": "The blank only adds HfO₂ to HfO₂, which should shift nothing, yet its vacuum step lies 0.26 ± 0.05 V from that of the stack with no layer, for an unknown cause. So the zero of these shifts is unsure by about that much, and those from the blank were mostly more negative than the measured ones.", "threshold_shift_of_all_cells_V": {"mean": -0.481, "standard_error": 0.057, "cells": 124, "mean_from_the_stack_with_no_layer": -0.22}, "r2SCAN": {"vacuum_step_hafnia_less_silica_eV": 0.134, "slab_gap_eV": 1.011, "highest_filled_state_shares": {"Si": 0.0, "O": 0.95, "Hf": 0.04, "Ce": 0.0}, "lowest_empty_state_shares": {"Si": 0.0, "O": 0.03, "Hf": 0.0, "Ce": 0.97}, "threshold_shift_V": -0.755, "largest_force_left_eV_per_angstrom": 0.11, "dopants": {"Ce": {"effective_coordination_number": 4.97, "oxygen_bond_angstrom": 2.222, "share_of_its_oxygens_on_Si": 0.32, "share_of_its_oxygens_on_Hf": 0.58}}, "Si_O_Si_bridges": 42, "oxygens_on_one_Si": 12, "O_O_bonds": 0}, "structure_from_the_learned_potentials": {"cell_angstrom": [10.5, 10.5, 30.0], "elements": "Si O O Si Si O O O O Si O O O Si O Si O Si O O O O Si O Si Si Si Si O O Si O O O Si Si Si Si O O O O Si O O O Si O O O O O O O O Si O O O O O O O O O Si O Si O Si O Si O O O Hf O O Hf O Hf Hf Hf O O Hf Hf O Hf O O O Hf O Hf O O O O O Hf Hf O O Hf O Hf O O O O O O Hf Hf O O Hf O O O O O Hf O Hf O O O Hf O Hf O O O Hf Hf O O Hf O O O O Ce O O O Ce O Ce Ce Ce O O O O O O O O O Ce Ce O O O Ce", "tags": "011110101110101011011100011100110011010010000101001111111101111000100001212211212121211222211211112122212211112111122122121122222212211212112121111111111111111111111111", "positions_angstrom": [[6.169, 8.598, 8.727], [3.601, 2.573, 12.056], [9.624, 2.976, 10.173], [9.05, 9.338, 9.778], [9.952, 3.123, 11.79], [3.147, 6.063, 6.967], [2.773, 8.92, 14.454], [7.966, 6.501, 6.224], [5.628, 8.071, 10.139], [9.899, 8.42, 12.754], [5.895, 1.385, 12.788], [3.481, 0.656, 8.387], [0.354, 4.29, 14.673], [1.668, 5.991, 7.658], [9.279, 6.946, 13.093], [1.436, 3.488, 6.358], [5.11, 8.198, 15.267], [4.486, 1.232, 12.027], [7.749, 8.847, 8.918], [10.278, 6.356, 10.815], [4.96, 0.946, 10.456], [1.257, 0.563, 14.613], [9.06, 3.06, 6.704], [9.16, 4.525, 7.348], [2.323, 1.757, 8.575], [8.988, 6.029, 11.774], [4.027, 5.65, 12.628], [2.776, 0.053, 14.349], [2.502, 4.258, 5.345], [5.231, 5.897, 5.567], [0.15, 7.092, 9.435], [7.562, 6.518, 11.194], [0.892, 1.212, 9.096], [1.892, 6.64, 9.137], [6.308, 7.554, 11.532], [5.699, 4.922, 15.072], [6.396, 6.218, 6.711], [3.621, 1.674, 16.809], [6.425, 4.864, 7.648], [9.197, 1.808, 7.737], [5.155, 6.64, 12.155], [5.918, 7.503, 7.567], [6.14, 3.351, 7.072], [2.119, 2.193, 7.022], [5.834, 2.175, 8.141], [2.729, 2.94, 9.633], [3.899, 4.96, 5.995], [0.426, 3.604, 19.101], [10.445, 3.09, 5.764], [4.702, 3.563, 6.322], [6.713, 3.656, 15.335], [7.553, 0.838, 18.822], [2.858, 6.454, 13.43], [6.701, 8.809, 12.464], [3.725, 0.644, 15.526], [2.595, 3.454, 11.181], [1.08, 3.362, 11.779], [9.029, 0.453, 9.868], [7.493, 2.953, 6.189], [3.235, 4.934, 11.404], [0.002, 8.71, 9.329], [3.494, 0.239, 12.864], [3.724, 6.308, 18.865], [9.209, 6.753, 8.555], [0.376, 6.528, 6.737], [5.028, 0.92, 8.806], [9.123, 8.968, 11.393], [9.854, 1.72, 9.22], [5.696, 10.062, 8.306], [9.309, 6.097, 7.107], [1.32, 4.409, 7.718], [1.917, 7.716, 13.848], [7.382, 10.2, 22.837], [6.069, 10.132, 17.077], [2.128, 2.465, 24.603], [5.632, 3.836, 23.127], [9.248, 4.791, 17.188], [5.093, 2.331, 17.052], [3.884, 6.42, 24.23], [2.134, 8.844, 20.914], [2.132, 3.835, 23.13], [5.861, 9.929, 19.07], [9.131, 9.086, 23.13], [7.432, 3.433, 18.826], [5.635, 5.275, 24.654], [7.355, 2.216, 20.454], [0.332, 7.4, 20.621], [7.38, 7.674, 22.646], [0.384, 6.422, 24.23], [0.379, 7.674, 22.646], [9.132, 7.716, 24.603], [7.559, 8.776, 19.047], [9.864, 0.461, 15.356], [5.634, 0.025, 24.653], [2.046, 4.936, 19.236], [3.995, 8.969, 19.031], [9.047, 3.551, 20.951], [9.132, 6.259, 20.858], [2.129, 7.715, 24.605], [2.551, 2.81, 16.374], [2.131, 9.086, 23.131], [7.384, 6.421, 24.229], [3.877, 7.674, 22.647], [9.11, 4.481, 12.228], [0.382, 1.172, 24.228], [0.382, 10.199, 22.84], [0.447, 2.156, 20.5], [5.695, 8.814, 20.962], [9.134, 1.061, 20.753], [5.589, 6.32, 20.633], [0.378, 2.423, 22.644], [5.657, 3.515, 20.947], [9.148, 8.844, 21.019], [9.141, 4.791, 19.28], [7.404, 7.384, 20.548], [9.132, 0.024, 24.653], [3.875, 2.423, 22.644], [3.895, 7.526, 20.538], [0.384, 4.95, 22.84], [2.133, 0.024, 24.654], [4.608, 5.234, 16.247], [5.629, 2.466, 24.599], [4.653, 4.656, 13.768], [2.056, 10.026, 19.126], [2.135, 5.273, 24.655], [3.882, 1.172, 24.228], [9.129, 2.466, 24.599], [3.882, 4.95, 22.84], [5.63, 7.716, 24.601], [9.132, 3.837, 23.128], [2.018, 8.828, 17.308], [7.383, 1.173, 24.226], [3.881, 10.199, 22.84], [2.12, 3.583, 21.015], [8.905, 7.18, 16.077], [5.631, 9.087, 23.129], [3.853, 2.316, 20.493], [7.378, 2.426, 22.643], [5.483, 1.056, 20.252], [9.194, 10.13, 19.301], [9.133, 5.275, 24.653], [7.51, 6.009, 18.993], [7.383, 4.952, 22.838], [9.103, 2.183, 15.991], [0.209, 7.582, 17.056], [6.816, 6.081, 14.848], [9.358, 1.88, 12.615], [1.005, 8.258, 12.607], [5.612, 4.982, 18.848], [0.266, 8.731, 19.094], [2.223, 4.631, 15.392], [7.062, 1.735, 16.661], [8.848, 4.796, 15.295], [3.268, 0.936, 18.21], [9.501, 9.511, 13.841], [0.244, 6.163, 18.957], [2.254, 1.045, 20.624], [1.946, 5.672, 17.17], [1.087, 7.07, 15.055], [5.82, 7.354, 17.546], [9.551, 9.836, 16.929], [2.106, 6.299, 20.751], [7.683, 0.291, 12.749], [6.999, 8.331, 15.928], [3.718, 3.707, 19.033], [0.398, 0.755, 18.95], [7.694, 0.292, 14.887], [3.877, 7.608, 16.903]]}, "structure_after_r2SCAN": {"cell_angstrom": [10.5, 10.5, 30.0], "elements": "Si O O Si Si O O O O Si O O O Si O Si O Si O O O O Si O Si Si Si Si O O Si O O O Si Si Si Si O O O O Si O O O Si O O O O O O O O Si O O O O O O O O O Si O Si O Si O Si O O O Hf O O Hf O Hf Hf Hf O O Hf Hf O Hf O O O Hf O Hf O O O O O Hf Hf O O Hf O Hf O O O O O O Hf Hf O O Hf O O O O O Hf O Hf O O O Hf O Hf O O O Hf Hf O O Hf O O O O Ce O O O Ce O Ce Ce Ce O O O O O O O O O Ce Ce O O O Ce", "tags": "011110101110101011011100011100110011010010000101001111111101111000100001212211212121211222211211112122212211112111122122121122222212211212112121111111111111111111111111", "positions_angstrom": [[6.169, 8.598, 8.727], [3.534, 2.495, 12.061], [9.618, 2.992, 10.149], [9.061, 9.339, 9.753], [10.007, 3.194, 11.754], [3.147, 6.063, 6.967], [2.815, 8.82, 14.352], [7.966, 6.501, 6.224], [5.613, 8.097, 10.131], [9.938, 8.436, 12.708], [5.928, 1.453, 12.752], [3.481, 0.656, 8.387], [0.441, 4.312, 14.462], [1.668, 5.991, 7.658], [9.28, 6.972, 13.056], [1.436, 3.488, 6.358], [5.234, 8.381, 15.152], [4.526, 1.222, 11.996], [7.749, 8.847, 8.918], [10.26, 6.367, 10.786], [5.014, 0.978, 10.435], [1.399, 0.531, 14.408], [9.06, 3.06, 6.704], [9.16, 4.525, 7.348], [2.323, 1.757, 8.575], [8.961, 6.063, 11.734], [4.105, 5.653, 12.591], [2.895, -0.046, 14.202], [2.502, 4.258, 5.345], [5.231, 5.897, 5.567], [0.156, 7.108, 9.42], [7.521, 6.549, 11.193], [0.892, 1.212, 9.096], [1.892, 6.64, 9.137], [6.301, 7.632, 11.54], [5.874, 5.08, 14.949], [6.396, 6.218, 6.711], [3.82, 1.676, 16.554], [6.425, 4.864, 7.648], [9.197, 1.808, 7.737], [5.095, 6.808, 12.179], [5.918, 7.503, 7.567], [6.14, 3.351, 7.072], [2.119, 2.193, 7.022], [5.834, 2.175, 8.141], [2.772, 2.946, 9.599], [3.899, 4.96, 5.995], [0.721, 3.778, 18.974], [10.445, 3.09, 5.764], [4.702, 3.563, 6.322], [6.985, 3.921, 15.326], [7.806, 1.026, 18.733], [2.858, 6.342, 13.4], [6.757, 8.91, 12.401], [3.873, 0.58, 15.322], [2.65, 3.465, 11.145], [1.115, 3.498, 11.677], [9.024, 0.455, 9.857], [7.493, 2.953, 6.189], [3.394, 4.899, 11.339], [0.01, 8.724, 9.272], [3.611, 0.094, 12.719], [3.988, 6.46, 18.763], [9.209, 6.753, 8.555], [0.376, 6.528, 6.737], [5.028, 0.92, 8.806], [9.159, 8.963, 11.35], [9.854, 1.72, 9.22], [5.696, 10.062, 8.306], [9.309, 6.097, 7.107], [1.32, 4.409, 7.718], [1.92, 7.632, 13.769], [7.666, 10.408, 22.711], [6.33, 10.331, 16.975], [2.412, 2.673, 24.476], [5.916, 4.044, 23.001], [9.693, 5.075, 17.03], [5.25, 2.43, 16.696], [4.168, 6.628, 24.104], [2.4, 9.041, 20.778], [2.416, 4.043, 23.003], [6.099, 10.105, 18.962], [9.415, 9.294, 23.004], [7.7, 3.62, 18.647], [5.918, 5.482, 24.527], [7.64, 2.431, 20.33], [0.617, 7.597, 20.518], [7.664, 7.882, 22.519], [0.668, 6.629, 24.104], [0.663, 7.881, 22.519], [9.416, 7.924, 24.477], [7.816, 8.965, 18.928], [10.039, 0.576, 15.221], [5.917, 0.232, 24.526], [2.348, 5.114, 19.154], [4.25, 9.104, 18.889], [9.31, 3.751, 20.795], [9.42, 6.446, 20.732], [2.413, 7.922, 24.479], [2.676, 2.756, 16.156], [2.415, 9.293, 23.005], [7.667, 6.629, 24.103], [4.16, 7.881, 22.52], [9.095, 4.514, 12.175], [0.666, 1.38, 24.101], [0.666, 10.407, 22.713], [0.736, 2.334, 20.367], [5.966, 9.018, 20.831], [9.413, 1.263, 20.64], [5.88, 6.521, 20.483], [0.662, 2.631, 22.517], [5.956, 3.726, 20.806], [9.42, 9.04, 20.899], [9.436, 4.982, 19.134], [7.694, 7.573, 20.426], [9.416, 0.232, 24.527], [4.159, 2.631, 22.518], [4.169, 7.706, 20.423], [0.667, 5.158, 22.714], [2.416, 0.231, 24.528], [4.777, 5.399, 16.102], [5.913, 2.674, 24.472], [4.86, 4.676, 13.652], [2.303, 10.177, 18.973], [2.418, 5.481, 24.528], [4.166, 1.38, 24.102], [9.413, 2.674, 24.473], [4.166, 5.157, 22.713], [5.913, 7.924, 24.475], [9.416, 4.045, 23.001], [2.204, 8.908, 17.168], [7.666, 1.38, 24.1], [4.165, 10.407, 22.714], [2.407, 3.788, 20.884], [9.001, 7.349, 15.975], [5.915, 9.295, 23.002], [4.145, 2.536, 20.4], [7.661, 2.633, 22.516], [5.724, 1.262, 20.09], [9.446, 10.319, 19.21], [9.417, 5.482, 24.527], [7.823, 6.207, 18.856], [7.667, 5.16, 22.711], [9.334, 2.266, 15.952], [0.36, 7.692, 17.003], [6.932, 6.266, 14.602], [9.501, 1.926, 12.597], [1.033, 8.206, 12.518], [5.901, 5.194, 18.693], [0.498, 8.906, 18.97], [2.248, 4.638, 15.356], [7.293, 1.936, 16.604], [9.028, 5.146, 15.152], [3.524, 0.96, 17.962], [9.556, 9.541, 13.78], [0.554, 6.337, 18.877], [2.561, 1.25, 20.425], [2.2, 5.849, 17.053], [1.012, 7.026, 14.932], [6.075, 7.487, 17.391], [9.78, 9.954, 16.784], [2.396, 6.492, 20.66], [7.752, 0.395, 12.695], [7.152, 8.515, 15.777], [4.009, 3.863, 18.878], [0.657, 0.923, 18.831], [7.868, 0.49, 14.758], [4.066, 7.7, 16.781]]}, "run_times": ["melt and quench of 2 cells with the learned potential PET-MAD, 64 runs (168 atoms): 2,114 to 5,692 s each on 4 vCPUs (AMD EPYC, Intel Xeon).", "r²SCAN relaxation, 128 runs (168 atoms): 595 to 18,327 s each on 16 vCPUs (AMD EPYC, Intel Xeon).", "HSE06 single point, 4 runs (168 atoms): 548 to 1,435 s each on 16 vCPUs (AMD EPYC, Intel Xeon)."]}